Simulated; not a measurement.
{"formula": "Gd3NSe3", "space_group": "Pnma", "property": "Bader charges", "method": {"name": "r²SCAN, with Bader's analysis of the density", "program": "our DFT code", "known_error": "In our tests on over 100 crystals, our DFT code's and VASP's mean charges of an element differed by 0.01 e in the median, and by about 0.3 e at most, in perchlorates, where our DFT code's match a calculation with all the electrons."}, "notes": ["Sites are numbered by element in the order of the structure's list, and are given only where an element's atoms differ by 0.05 e or more.", "A Bader charge is not an oxidation state: in a salt it's usually smaller, and in an alloy it also counts how the atoms share the space.", "Our own script averages the atoms' charges, and gives any maximum of the density on a bond between two like atoms of a non-metal or metalloid to those atoms.", "The remaining notes are on the crystal's structure and ground state.", "The gap in r²SCAN is typically 20 to 30% too narrow, by our tests.", "r²SCAN can choose the wrong magnetic order, or give one to a crystal that really has none."], "caution": "The crystal's structure or ground state is in some doubt; see the notes after the results.", "values": {"mean_charges_e": {"Gd": 1.87, "N": -1.72, "Se": -1.3}, "charges_of_unlike_sites_e": {"Gd1": 1.92, "Gd2": 1.84, "Gd3": 1.86, "Se1": -1.35, "Se2": -1.3, "Se3": -1.26}, "mean_basin_volumes_Å3": {"Gd": 17.3, "N": 16.1, "Se": 33.1}}, "structure": {"cell": {"a": 12.657, "b": 4, "c": 13.221}, "sites": [["Gd", "4c", 0.0433, 0.25, 0.1512], ["Gd", "4c", 0.0642, 0.25, 0.6326], ["Gd", "4c", 0.2041, 0.25, 0.8587], ["N", "4c", 0.0375, 0.25, 0.7963], ["Se", "4c", 0.096, 0.25, 0.3958], ["Se", "4c", 0.2768, 0.25, 0.1878], ["Se", "4c", 0.3708, 0.25, 0.4944]], "relaxed_in": "r²SCAN", "starting_structure": "a calculated one from the Materials Project"}, "ground_state": {"method": "r²SCAN", "program": "our DFT code", "energy_above_hull_meV_per_atom": 0, "magnetic_order": "ferrimagnetic", "kind_of_order_is_decided_in_this_method": false}, "notes_on_the_results": {"notes": ["The remaining notes are on the crystal's structure and ground state.", "Learned potentials relaxed some other structures of this formula and put them higher, and DFT didn't calculate them, so one may still be lower.", "The magnetic order is undecided, since the lowest states are too close to rank with confidence.", "The gap depends on the order: in r²SCAN and on the same k-points, another state, with opposed spins and no net moment, has a gap that is 0.07 eV wider."]}, "run_times": {"this_property": ["Our DFT code, r²SCAN single point with Bader charges (28 atoms, 81 k-points, spin-polarised): 2.4 min on 16 vCPUs (AMD EPYC)."]}}